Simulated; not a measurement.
{"formula": "VNiRuRh", "space_group": "Pmmm", "property": "Bader charges", "method": {"name": "r²SCAN, with Bader's analysis of the density", "program": "our DFT code", "known_error": "In our tests on over 100 crystals, our DFT code's and VASP's mean charges of an element differed by 0.01 e in the median, and by about 0.3 e at most, in perchlorates, where our DFT code's match a calculation with all the electrons."}, "notes": ["A Bader charge is not an oxidation state: in a salt it's usually smaller, and in an alloy it also counts how the atoms share the space.", "Our own script averages the atoms' charges, and gives any maximum of the density on a bond between two like atoms of a non-metal or metalloid to those atoms.", "Electrons between the atoms, as in an electride, count as an atom's unless the density has a maximum there."], "structure": {"cell": {"a": 3.519, "b": 3.732, "c": 3.835}, "sites": [["V", "1a", 0, 0, 0], ["Ni", "1g", 0, 0.5, 0.5], ["Ru", "1f", 0.5, 0.5, 0], ["Rh", "1d", 0.5, 0, 0.5]], "relaxed_in": "r²SCAN", "starting_structure": "a calculated one from the Alexandria database"}, "values": {"mean_charges_e": {"V": 1.22, "Ni": -0.17, "Ru": -0.42, "Rh": -0.63}, "mean_basin_volumes_Å3": {"V": 9.0, "Ni": 11.1, "Ru": 15.1, "Rh": 15.2}}, "ground_state": {"method": "r²SCAN", "program": "our DFT code", "energy_above_hull_meV_per_atom": 22, "magnetic_order": "none"}, "run_times": {"this_property": ["Our DFT code, r²SCAN single point with Bader charges (4 atoms, 4,056 k-points): 42 s on 4 vCPUs (AMD EPYC)."]}}